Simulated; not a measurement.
{"property": "XPS core-level shifts at a defect", "host": "SiGe, ordered as zinc blende (the real alloy is random)", "formula": "SiGe", "space_group": "F-43m", "defect": "P on a site of Ge next to a vacancy of Si", "symbol": "P_Ge–v_Si(+1)", "charge": 1, "series": ["Core-level shifts of P in SiGe, ordered as zinc blende (the real alloy is random)", "Core-level shifts of the host's atoms around a guest on a site of Ge next to a vacancy of Si in SiGe, ordered as zinc blende (the real alloy is random)"], "method": "Every value is calculated by DFT, and not measured, in the plane-wave PAW program VASP 6.6.1. The cell has 216 sites, on a lattice from r²SCAN in our DFT code, with one mean-value k-point, a cutoff of 410 eV, a finer grid for the density than usual and the PAW files Ge_GW, P_GW and Si_GW. The Ge that gets a hole has Ge_d_GW instead, whose d shell is in the valence, both with the hole and without, but not in the relaxation or the table of atoms. The start is the lowest state of this charge in an earlier search of many sites, shapes and spins, in r²SCAN and HSE06. Its relaxation is in the meta-GGA r²SCAN, as a closed shell. That state's bonds, charges and core levels are used to choose at most three atoms, within 5.5 Å of the defect. On that structure, r²SCAN, the screened hybrid HSE06 and the GGA PBEsol give each one's binding energy as the difference of two total energies (ΔSCF), without and with a whole core hole. Its electron leaves the cell, the valence electrons relax, and the atoms and the other core electrons are held. The hole has no spin, and there is no spin–orbit coupling. Such an energy holds a constant of the PAW file, so only its shift is given, from a reference in the same supercell. Our own code aligns each cell with the perfect one by its far atoms' core levels, and takes out the potential of a charged defect's images, as Kumagai and Oba's point charges (Phys. Rev. B 89, 195205) in the crystal's calculated static permittivity. Bader charges are from critic2, with the smooth valence density summed in the whole density's basins, so they can differ from all-electron ones. The warm-ups start from neutral atoms' density, which in a charged cell draws a harmless warning from VASP's mixer (BRMIX).", "definitions": "A positive shift is to a higher binding energy. It's that between two peaks of one sample, with one Fermi level, in the limit of few defects. A defect that moves the Fermi level also moves all the peaks together, which isn't counted. A charged defect's own potential is counted, with no screening by free carriers or by a nearby defect of the other sign. The initial-state part is from the Kohn–Sham core level in the ground state, and the screening part is the rest, which is negative where the electrons screen the hole better than at the reference. The final state is the one that an SCF with a closed shell reached, and there are no satellites, widths or intensities. Few atoms lie beside a dilute defect, so a shift doesn't show that its peak could be seen. A small v is a vacancy.", "lab_check": "This method missed its lab check, whose mark was a mean miss of 25%. On 36 shifts of a host's atom with one or two known bonds changed, r²SCAN's mean miss was 0.63 eV, or 56% of the measured shifts' mean size (59% in HSE06 and 52% in PBEsol). Of the 34 that were measured at 0.3 eV or more, it gave 33 the right sign and 1 almost no shift, but it gave the smaller shift of Si–H in silicon the wrong sign. All are lines of O, C, Si, Ge or As, so no metal's line was checked, and none was measured at a lone defect in a bulk crystal. They are of the same bond at a surface, at an interface or in a film, where its strain, screening and charge differ. Our shift was too large in 13 of the 14 where our defect was charged (mostly O–H), and too small in 15 of the 22 where it was neutral. On 6 shifts between two forms of a guest, mostly in heavily doped or implanted samples, r²SCAN's mean miss was 2.55 eV (89%), with every sign right. Most of that miss is from two shifts in SiO₂ between forms of opposite charge, which it made about 2.5 times too large.", "known_error": "In our tests in r²SCAN, a cell about twice as large moved 35 shifts at 16 charged defects by a mean 0.02 eV (1.5% of their mean size) and at most 0.08, and 12 shifts at 6 neutral ones by a mean 0.04 eV (6%) and at most 0.15, at a deep defect in silicon. A cutoff of 600 eV with harder PAW files for the light elements moved 20 shifts by a mean 0.01 eV (0.7%). Like atoms' core levels in the perfect cells differ by up to 0.04 eV, and mostly by under 0.01, so a shift of under 0.1 eV means little. Searching 61 defects again, with three times the random moves, found a lower state at 7 of their 183 stable charges (4%).", "notes": ["With one k-point, atoms that should be alike beside a deep defect in silicon can differ in their places and shifts, and the most shifted of them is the one given. This host's narrow gap probably gives it the same error.", "In our tests on a few gas molecules, the frozen core of this PAW file for P made P 2p shifts about 8% larger than all-electron ΔSCF's in PySCF.", "In our tests on a few gas molecules, the frozen core of this PAW file for Si made Si 2p shifts about 10% larger than all-electron ΔSCF's in PySCF with bonds to F or Cl, and about 20% with bonds to O."], "lines": [{"line": "P 2p", "atom": "P1", "which": "the defect's own P", "neighbours_in_r²SCAN": "3 Si at 2.29 to 2.31 Å", "Bader_charge_in_r²SCAN_e": -1.38, "against": "the line of P_Ge(+1) in the same crystal", "note": "With the hole the lowest empty level lies only 0.20 eV in PBEsol above the highest filled one, at this k-point. So some charge may have fallen towards that hole, or another final state may lie close by, and this shift is less sure.", "shift_eV": {"r²SCAN": -1.23, "HSE06": -1.25, "PBEsol": -1.1}, "agreement_between_methods": "The three methods agree on the sign. They span 0.15 eV, or 13% of their mean size.", "parts_in_r²SCAN_eV": {"initial_state": -1.32, "screening": 0.09}, "alignment_and_images_included_in_r²SCAN_eV": -0.09, "reference_sites_in_r²SCAN": [{"neighbours": "4 Si at 2.36 Å"}]}, {"line": "Si 2p", "atom": "Si3", "which": "the Si whose bonds the defect changes most, or one of several such, which is on or near a site of its own, 2.3 Å from the nearest part of the defect", "neighbours_in_r²SCAN": "1 P at 2.29 Å and 3 Ge at 2.39 to 2.42 Å", "Bader_charge_in_r²SCAN_e": 0.71, "against": "the line of Si in the perfect crystal", "shift_eV": {"r²SCAN": 0.42, "HSE06": 0.44, "PBEsol": 0.38}, "agreement_between_methods": "The three methods agree on the sign. They span 0.06 eV, or 15% of their mean size.", "parts_in_r²SCAN_eV": {"initial_state": 0.39, "screening": 0.03}, "alignment_and_images_included_in_r²SCAN_eV": 0.1, "reference_sites_in_r²SCAN": [{"neighbours": "4 Ge at 2.40 Å", "Bader_charge_e": 0.35}]}, {"line": "Ge 2p", "atom": "Ge2", "which": "the Ge whose bonds the defect changes most, or one of several such, which is on or near a site of its own, 2.1 Å from the nearest part of the defect", "neighbours_in_r²SCAN": "3 Si at 2.40 to 2.47 Å", "Bader_charge_in_r²SCAN_e": -0.19, "against": "the line of Ge in the perfect crystal", "no_value": {"r²SCAN": "With the core hole, the far atoms feel about half of the usual charge or less, by a rough test of ours. So unless a filled defect level is only polarised, the valence band may have given the defect much of an electron, leaving a hole spread over the cell, whose energy this cell can't give."}}], "structure_in_r²SCAN": {"shape": "One P lies on a 4-fold site of Ge, with 3 Si at 2.29 to 2.31 Å. A 4-fold site of Si is empty, 2.39 Å from the P.", "largest_force_eV_per_Å": 0.03, "triplet_above_the_closed_shell_at_this_structure_and_k_point_eV": 0.24, "references": {"P_Ge(+1)": "One P lies on a 4-fold site of Ge, with 4 Si at 2.36 Å."}, "primitive_cell_Å": ["2.7734 -2.7734 0.0000", "-2.7734 0.0000 -2.7734", "2.7734 2.7734 0.0000"], "supercell_matrix": [[3, 6, 3], [3, 0, 3], [3, 0, -3]], "nearest_image_Å": 16.6}, "run_times": ["r²SCAN relaxation in VASP, with core levels and a triplet's single point, 2 runs (215 to 216 atoms): 1,611 to 1,831 s each on 16 vCPUs (AMD EPYC).", "r²SCAN relaxation of the perfect cell in VASP, with core levels (216 atoms): 697 s on 16 vCPUs (AMD EPYC).", "r²SCAN single point in VASP, and its Bader charges in critic2, 3 runs (215 to 216 atoms): 804 to 859 s each on 16 vCPUs (AMD EPYC).", "r²SCAN single points without a core hole and with each, in VASP, from a semilocal warm-up, 5 runs (215 to 216 atoms): 639 to 3,348 s each on 16 vCPUs (AMD EPYC, Intel Xeon).", "HSE06 single point without a core hole, in VASP, from a semilocal warm-up, 4 runs (215 to 216 atoms): 1,631 to 2,437 s each on 16 vCPUs (AMD EPYC, Intel Xeon).", "HSE06 single point with a core hole, in VASP, from a semilocal warm-up, 5 runs (215 to 216 atoms): 1,224 to 1,927 s each on 16 vCPUs (AMD EPYC).", "PBEsol single points without a core hole and with each, in VASP, from a semilocal warm-up, 4 runs (215 to 216 atoms): 280 to 987 s each on 16 vCPUs (AMD EPYC, Intel Xeon).", "PBEsol single point without a core hole, in VASP, from a semilocal warm-up (216 atoms): 227 s on 16 vCPUs (Intel Xeon)."]}